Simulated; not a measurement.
{"formula": "Ce2CrIrP2O2", "space_group": "P-4m2", "property": "orbital make-up of the electronic states", "method": {"name": "r²SCAN, with Löwdin's projections of the states", "program": "our DFT code", "known_error": "In our tests on 61 crystals, our DFT code and VASP agreed within 0.05 eV on a centre and 1 point on a share nine times in ten, but another choice of orbitals often changes a share by 10 to 60% of itself, and typically moves a centre by 0.1 eV, or by 0.3 for an early metal's d and 0.7 for a metal's p."}, "notes": ["Our DFT code projects the states on free atoms' orbitals, made orthogonal by Löwdin's method, and our own script averages over energy, so counts and shares are approximate.", "A shell's centre is the mean energy of the middle 80% of its filled states, over all its element's atoms, and its marks are the means around their 10% and 90% points. Its count includes its share of the bonds, so a formally empty shell has one too.", "What a shell has below the lowest energy that is counted, as in the 2s bands of N, O and F, is left out, so its count can be short.", "Energies are from the Fermi level, and states are counted down to −12 eV. A shell may have gaps between its marks, so its centre is a mean and needn't be a level. Weight in a distant band can pull a mark far out, and the centre too.", "Densities of states are of both spins, and are converged to about 5%, except beside narrow peaks and in dips. Those at the Fermi level are averaged over about 0.1 eV, so beside a steep edge they take in its tail.", "The rest of the states lies in shells that aren't named, such as most elements' outer s, or in no orbital, as between the atoms. Most metals' empty p shells aren't projected on, so their neighbours' counts and shares take in part of that weight.", "The d shell of Ce is wide enough to take in part of the neighbours' states, so its weight in the filled states and at the Fermi level can be too high.", "These states are calculated without spin–orbit coupling, which would split Ce 4f and Ir 5d.", "The remaining notes are on the crystal's structure and ground state.", "r²SCAN leaves the 4f electron of trivalent Ce at the Fermi level, which can make an insulator a metal. A partly filled 4f shell has several states in r²SCAN, and a calculation can end in one that is up to 0.1 eV per atom above the lowest.", "r²SCAN can give a metal moments that are too large, or that the real one lacks, and can choose the wrong order."], "structure": {"cell": {"a": 3.933, "c": 8.377}, "sites": [["Ce", "2g", 0, 0.5, 0.3511], ["Cr", "1a", 0, 0, 0], ["Ir", "1b", 0.5, 0.5, 0], ["P", "2g", 0, 0.5, 0.8431], ["O", "1c", 0.5, 0.5, 0.5], ["O", "1d", 0, 0, 0.5]], "relaxed_in": "r²SCAN", "starting_structure": "a calculated one from the Open Quantum Materials Database"}, "values": {"filled_shells": {"Ce 5d": {"electrons_per_atom": 1.6, "centre_eV": -4.67, "lower_mark_eV": -6.9, "upper_mark_eV": -1.2}, "Ce 4f": {"electrons_per_atom": 1.1, "centre_eV": -1.19, "lower_mark_eV": -4.7, "upper_mark_eV": -0.1}, "Cr 3d": {"electrons_per_atom": 5.1, "centre_eV": -2.51, "lower_mark_eV": -5.6, "upper_mark_eV": -0.9}, "Ir 5d": {"electrons_per_atom": 8.0, "centre_eV": -3.84, "lower_mark_eV": -6.3, "upper_mark_eV": -1.3}, "P 3p": {"electrons_per_atom": 3.6, "centre_eV": -4.39, "lower_mark_eV": -6.4, "upper_mark_eV": -1.5}, "O 2p": {"electrons_per_atom": 4.6, "centre_eV": -4.82, "lower_mark_eV": -5.7, "upper_mark_eV": -3.7}}, "states_at_the_fermi_level_per_eV_per_atom": 0.69, "mean_states_per_eV_per_atom_in_ranges_from_the_fermi_level": {"−1.5 to 0 eV": 0.42, "−0.3 to 0 eV": 0.49, "0 to 0.3 eV": 0.73, "0 to 1.5 eV": 2.39}, "shares_at_the_fermi_level_percent": {"Ce 4f": 71, "Ir 5d": 7, "Cr 3d": 6, "P 3p": 6, "Ce 5d": 5, "O 2p": 1, "the rest": 3}, "states_at_the_fermi_level_per_eV_per_atom_of_its_element": {"Ce 5d": 0.14, "Ce 4f": 1.95, "Cr 3d": 0.35, "Ir 5d": 0.39, "P 3p": 0.16, "O 2p": 0.038}}, "ground_state": {"method": "r²SCAN", "program": "our DFT code", "energy_above_hull_meV_per_atom": 0, "magnetic_order": "ferromagnetic"}, "notes_on_the_results": {"notes": ["Within 1.5 eV of the Fermi level the density of states, per eV and atom and averaged over about 0.1 eV, is highest (4.68) at +1.05 eV. It stays above half of that from +0.83 to +1.38 eV. Within 1.5 eV of the Fermi level it is lowest (0.28) at −0.90 eV."]}, "run_times": {"this_property": ["Our DFT code, r²SCAN single point with density of states (8 atoms, 405 k-points, 2,312-point k-mesh for the density of states, spin-polarised): 39 s on 16 vCPUs (AMD EPYC)."]}}